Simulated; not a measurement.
{"formula": "WAl2", "space_group": "P6_422", "property": "core-level shift in X-ray photoemission", "of": {"line": "W 4f", "reference": "tungsten, in space group 229"}, "method": {"name": "r²SCAN without spin–orbit coupling, with a core electron lifted to the Fermi level on one atom in a supercell of 54 atoms, and the valence electrons relaxed (ΔSCF). Our own script subtracts the reference crystal's result", "program": "VASP 6.6.1", "known_error": "In our tests on 43 lines of metals it missed the measured shifts by 0.3 eV on average, and Pd's and Pt's in intermetallics were about 0.6 too high."}, "notes": ["A positive shift is a higher binding energy than the reference's. The initial-state part is from the level's depth in the ground state, and the screening part is positive where the hole is screened less well than in the reference. Satellites, vibrations and surfaces are left out.", "The level's depth is from the crystal's own cell, and the screening part from two runs of the supercell with the same settings, with the hole and without. There the hole's atom is a species of its own, and the others may have softer PAW files.", "The reference was calculated at its measured structure.", "The remaining notes are on the crystal's structure and ground state.", "A real form can lie above another if it is made at high pressure or temperature. DFT can also misrank two forms, as r²SCAN puts rutile above anatase, and hcp Co above bcc."], "structure": {"cell": {"a": 4.834, "c": 6.757}, "sites": [["W", "3c", 0.5, 0, 0], ["Al", "6i", 0.1685, 0.337, 0]], "relaxed_in": "r²SCAN", "starting_structure": "a calculated one from the Materials Project"}, "values": {"binding_energy_from_the_fermi_level_eV": 30.31, "binding_energy_shift_eV": -1.09, "initial_state_part_eV": -0.79, "screening_part_eV": -0.29, "counted_from": "the Fermi level", "reference_counted_from": "the Fermi level"}, "ground_state": {"method": "r²SCAN", "program": "our DFT code", "energy_above_hull_meV_per_atom": 162, "magnetic_order": "none"}, "notes_on_the_results": {"notes": ["The remaining notes are on the crystal's structure and ground state.", "Another structure of this formula, one from Alexandria in space group Cmcm, lies 109 meV per atom below the crystal."]}, "run_times": {"this_property": ["VASP, r²SCAN ground state with its core levels, 2 runs: 26 s (1 atom, 24×24×24 k-mesh) and 47 s (9 atoms, 800 k-points) on 16 vCPUs.", "VASP, r²SCAN ΔSCF core-level binding energy from a ground state and a core-hole run, 2 runs: 5.2 min (27 atoms, 4×4×4 k-mesh) and 14 min (54 atoms, 48 k-points) on 16 vCPUs.", "Together these used 5.5 vCPU-hours.", "Its runs, timed or not, include those on its reference."]}}